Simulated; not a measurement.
{"formula": "ScCoRuSi2", "space_group": "I-4m2", "property": "plasma frequency and Fermi velocity", "method": {"name": "r²SCAN", "program": "The DFT code and BoltzTraP2 26.3.1", "known_error": "In our tests on 28 metals, its plasma frequencies missed the measured ones by 13% in the median and were mostly too high, most of all in the magnets Fe and FeSn, at 1.7 and 2.6 times the measured."}, "notes": ["BoltzTraP2 interpolated the bands from 264 irreducible k-points. The sums over the Fermi surface are at 300 K, without spin–orbit coupling. The plasma frequency is Drude's, unscreened. All electrons are taken to have one mean free path λ, which isn't calculated. Correlations that make electrons heavier are left out.", "The remaining notes are on the crystal's structure and ground state.", "r²SCAN puts the magnetic metals Cr, Fe and Co too low in energy beside many of their compounds, so one that has been made can seem unstable, most of all where that element is among its competing phases."], "values": {"plasma_frequency_eV": 4.8, "rms_fermi_velocity_1e5_m_per_s": 5.88, "resistivity_times_mean_free_path_1e-16_ohm_m2": 12.7, "lowest_plasma_frequency_eV": 4.16, "highest_plasma_frequency_eV": 5.86, "resistivity_times_mean_free_path_along_best_axis_1e-16_ohm_m2": 8.79, "resistivity_times_mean_free_path_along_worst_axis_1e-16_ohm_m2": 16.4}, "structure": {"cell": {"a": 3.923, "c": 9.492}, "sites": [["Sc", "2a", 0, 0, 0], ["Co", "2c", 0, 0.5, 0.25], ["Ru", "2d", 0, 0.5, 0.75], ["Si", "4e", 0, 0, 0.3745]], "relaxed_in": "r²SCAN", "starting_structure": "a calculated one from the Alexandria database"}, "ground_state": {"method": "r²SCAN", "program": "dft", "energy_above_hull_meV_per_atom": 26, "magnetic_order": "none"}, "notes_on_the_results": {"notes": ["The plasma frequency is 4.16 eV in the ab plane and 5.86 along c, with a root mean square of 4.80. On their own k-mesh, these sums have 0.37 states per eV and atom at the Fermi level.", "The resistivity times λ is 16.4 × 10⁻¹⁶ Ω m² in the ab plane and 8.79 along c, with a harmonic mean of 12.7."]}, "run_times": {"this_property": ["r²SCAN single point with band energies, 3 runs (5 atoms, 600 k-points): from 12 s (bands at 100 k-points) to 21 s (bands at 320 k-points) on 4 vCPUs (AMD EPYC), summing to 50 s.", "BoltzTraP2, band interpolation and Boltzmann transport, 2 runs (5 atoms, 5 bands): 7 s (100 irreducible k-points) and 7 s (264 irreducible k-points) on 4 vCPUs (AMD EPYC).", "Together these used 4.3 vCPU-minutes."]}}